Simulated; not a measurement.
{"formula": "NaYRuH6", "space_group": "F-43m", "property": "point defect", "of": {"defect": "H vacancy"}, "method": {"name": "HSE06 supercell at one k-point, with the atoms held where r²SCAN left them after a search in PBEsol, and corrected for its size", "program": "VASP 6.6.1, with our DFT code for the band gap and the permittivities, and pydefect 0.10.1 for the correction", "known_error": "Seven anion vacancies' levels were 0.5 eV from measured ones on average."}, "notes": ["Charges from +1 to −1 were calculated, in a supercell of 72 atoms whose images lie 9.9 Å apart. There, at one mean-value k-point, away from Γ, VASP relaxed five defect structures with PBEsol, and then, with r²SCAN, the best at each charge that the defect held. A relaxation stops, often at its first step in the second functional, once it is predicted to gain under 4 meV more in the first or 8 meV in the second, and that gain is counted. One that runs out of steps may have up to 50 meV left. The size correction (after Kumagai and Oba) uses a static permittivity of 11.8.", "In such a compound of Ru, HSE06's gap may be too wide as well as too narrow, and the levels' depths err with it.", "The remaining notes are on the crystal's structure and ground state.", "The gap in r²SCAN is typically 20 to 30% too narrow, by our tests."], "structure": {"cell": {"a": 6.994}, "sites": [["Na", "4a", 0, 0, 0], ["Y", "4b", 0.5, 0.5, 0.5], ["Ru", "4c", 0.25, 0.25, 0.25], ["H", "24g", 0.0075, 0.25, 0.25]], "relaxed_in": "r²SCAN", "starting_structure": "a calculated one, made by putting other elements into a structure from the Materials Project or the Crystallography Open Database and relaxing it with the learned potential PET-OMat"}, "values": {"host_band_gap_eV": 3.95, "stable_charges": [1, 0, -1], "transition_levels": [{"charges": "+1/0", "above_valence_band_eV": 1.89, "below_conduction_band_eV": 2.06}, {"charges": "0/-1", "above_valence_band_eV": 3.26, "below_conduction_band_eV": 0.68}]}, "ground_state": {"method": "r²SCAN", "program": "our DFT code", "energy_above_hull_meV_per_atom": 0, "magnetic_order": "none"}, "notes_on_the_results": {"notes": ["VASP then ran HSE06 on three of the defect's structures and on the perfect cell, with the atoms held. Those are the states that were stable in r²SCAN or might become so, and the hybrid hasn't tested any other charge. The valence-band top is the perfect cell's highest level, moved by r²SCAN's step from its k-point to the true top, and the gap of 3.9 eV is HSE06's by our DFT code.", "As the Fermi level rises through the gap, the defect's charge goes from +1 to 0, then −1. (+1/0) lies 1.89 eV above the valence-band top and 2.06 eV below the conduction-band bottom. (0/−1) lies 3.26 eV above the valence-band top and 0.68 eV below the conduction-band bottom.", "Counting from the valence-band top, the study from r²SCAN's energies, in the same gap, has (+1/0) at 1.86 eV; (0/−1) at 3.24 eV.", "At a charge of +1, its nearest Ru (at first 1.70 Å away) moves about 0.1 Å inwards. At a charge of 0, with one unpaired electron and 57% of the atoms' spin on one Ru, its nearest Ru (at first 1.70 Å away) moves by under 0.05 Å on average. At a charge of −1, its nearest Ru (at first 1.70 Å away) moves about 0.05 Å outwards."]}, "run_times": {"this_property": ["Our DFT code, r²SCAN single point (9 atoms, 5×5×5 k-mesh): 5 s on 4 vCPUs (Intel Xeon).", "Our DFT code, HSE06 single point with band energies (9 atoms, 5×5×5 k-mesh, bands at 3 k-points): 11 s on 16 vCPUs (Intel Xeon).", "Our DFT code, r²SCAN single point with band energies (9 atoms, 6×6×6 k-mesh, bands at 4 k-points): 8 s on 4 vCPUs (Intel Xeon).", "Our DFT code, r²SCAN DFPT Γ-point phonons, permittivity and Born charges with their ground state (9 atoms, 6×6×6 k-mesh, further k-points of its own for the field's response): 20 s on 16 vCPUs (Intel Xeon).", "pydefect, finite-size charge corrections, 6 runs: 2 to 3 s each on 4 vCPUs (AMD EPYC), summing to 14 s.", "Its runs, timed or not, include those on the perfect crystal, and the semilocal search for the defect's structures."]}}